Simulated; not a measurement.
{"formula": "FePt2Cu", "space_group": "R-3m", "property": "optical response and colour of a metal", "method": {"name": "r²SCAN", "program": "dft", "known_error": "In our tests on 21 metals, its reflectance near 633 nm missed the measured one by 4 percentage points in the median, but by 19 to 28 in copper, TiN and AuAl₂, and in an earlier test by 38 in VN."}, "notes": ["The spectrum is that of independent particles, without local fields or spin–orbit coupling. The free electrons' damping isn't calculated, but taken as 0.1 eV. The transitions between bands are smeared by 0.1 eV, and their lifetimes, which would smooth peaks and dips, are left out.", "A reflectance is a flat surface's at normal incidence, and the colour is that of its mirror reflection in daylight. They and ε are means over polarisations. The film is free-standing and has that mean ε, and the sunlight is AM1.5G. The sphere is far smaller than the wavelength, and a value for a range is a mean over photon energy.", "r²SCAN puts the filled d bands of Cu too high, so any transitions from them begin too low, in a true metal by some tenths of an eV. These are the figures of the magnetic order that is given, and can change much with that order. The plasma energy and colour can be far off if the moments are false.", "The lowest plasmon is taken as the first energy at which ε₁ rises through zero with an ε₂ under 2, or under 5 if that zero is sharp.", "The remaining notes are on the crystal's structure and ground state.", "r²SCAN puts the magnetic metals Cr, Fe and Co too low in energy beside many of their compounds, so one that has been made can seem unstable, most of all where that element is among its competing phases.", "r²SCAN can give a metal moments that are too large, or that the real one lacks, and can choose the wrong order."], "caution": "The crystal's structure or ground state is in some doubt; see the notes after the results.", "structure": {"cell": {"a": 2.728, "c": 25.696}, "sites": [["Fe", "3a", 0, 0, 0], ["Pt", "6c", 0, 0, 0.2504], ["Cu", "3b", 0, 0, 0.5]], "relaxed_in": "r²SCAN", "starting_structure": "a calculated one from the Alexandria database"}, "values": {"unscreened_plasma_energy_of_free_electrons_eV": 6.99, "least_unscreened_plasma_energy_over_polarisations_eV": 5.21, "polarisation_of_plasmon_and_onset": "across c", "lowest_plasmon_eV": null, "interband_onset_eV": null, "reflectance_percent": {"450 nm": 57, "550 nm": 62, "633 nm": 67, "650 nm": 68}, "permittivity_at_633_nm": {"ε1": -11, "ε2": 19}, "interband_ε2": {"0.5 eV": 69, "0.75 eV": 45, "1 eV": 30, "1.25 eV": 29, "1.5 eV": 26, "2 eV": 18, "3 eV": 14, "5 eV": 5.8}, "plasmonic_quality_−ε1/ε2_at_633_nm": 0.58, "colour_CIELAB": {"L*": 84, "a*": 1, "b*": 4, "C*": 4}, "sunlight_absorbed_by_an_opaque_piece_percent": 29, "daylight_through_a_10_nm_film_percent": 23, "width_of_hyperbolic_range_eV": 0.0, "absorption_of_a_small_sphere_in_water_um2_per_um3": {"400 to 700 nm": 15, "700 to 1350 nm": 3.5}, "mean_interband_ε2_from_800_to_2500_nm": 37}, "ground_state": {"method": "r²SCAN", "program": "dft", "energy_above_hull_meV_per_atom": 125, "magnetic_order": "ferromagnetic"}, "notes_on_the_results": {"notes": ["The free electrons' plasma energy is 6.99 eV (7.7 across c and 5.2 along c). The plasmon is given for light polarised across c, where the crystal conducts best. That polarisation's ε₁ first rises through zero at 6.27 eV, but with an ε₂ of 4.5 that is too damped to count as a plasmon. With such a loss a zero counts only if its width is under a fifth of its energy, and this one's width is 4.75 eV. That polarisation has no plasmon up to 24 eV.", "For light polarised across c, the ε₂ of the transitions between bands is already over 1 at 0.3 eV, the lowest energy that is looked at, so no onset is given.", "At 633 nm, by axis, ε is −14 + 18i across c and −4.7 + 22i along c. Depending on the polarisation, it reflects 70% across c and 59% along c, a contrast of 11 points.", "The absorption of a small sphere of it in water has no strong, clear peak between 0.5 and 5 eV, but rises to 87 μm² per μm³ by 5 eV. The sphere's plasmon needs ε₁ near −3.5 and a small ε₂.", "From 6.28 eV to 6.37 eV, ε₁ is negative for one polarisation and positive for another, and that is the widest of several such stretches. But to count as hyperbolic it has to be larger in size than ε₂ in both, and no such range is 0.05 eV wide. Within that stretch it comes nearest at 6.32 eV, where ε is 0.08 + 4.5i across c and −0.10 + 4.7i along c.", "The remaining notes are on the crystal's structure and ground state.", "The crystal lies 125 meV per atom above another structure of this formula, one from OQMD in space group I4/mmm.", "Another structure of this formula, one from the Materials Project in space group P4/mmm, lies 103 meV per atom below the crystal."]}, "run_times": {"this_property": ["r²SCAN single point with independent-particle optics (4 atoms, 5,776 k-points, 2,888-point k-mesh for the optics, 73 bands, k·p interpolation between the k-points, spin-polarised): 40 s on 16 vCPUs (AMD EPYC)."]}}